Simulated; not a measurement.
{"formula": "K2CuBr5", "space_group": "I4mm", "property": "refractive index and optical absorption", "method": {"name": "r²SCAN+rVV10 by independent particles, moved to HSE06's gap, without excitons, local fields, phonons or spin–orbit coupling", "program": "dft", "known_error": "In our tests on 54 crystals with direct gaps over 1.2 eV, it missed the refractive index measured below the gap by 3% on average, while Abbe numbers were about a quarter too high, and absorption near the edge was often only half the measured."}, "notes": ["The onsets share the error of HSE06's gap. In our tests on 80 compounds of Cu or Ag, HSE06 missed the measured gap by 0.35 eV on average, and was usually too narrow.", "Coordinates of k are in the reciprocal axes of the conventional cell."], "caution": "The crystal's structure or ground state is in some doubt; see the notes after the results.", "values": {"refractive_index_at_long_wavelengths": 3.33, "electronic_permittivity": 11.8, "refractive_index_at_589_nm": 1.03, "refractive_index_at_589_nm_by_polarisation": {"across c": 0.73, "along c": 1.64}, "birefringence_at_long_wavelengths": 1.815, "birefringence_at_589_nm": 0.909, "abbe_number": null, "onset_of_direct_absorption_at_1_per_μm_eV": 0.81, "onset_above_band_gap_eV": 0.03, "onset_of_direct_absorption_at_10_per_μm_eV": 0.9, "direct_absorption_at_589_nm_per_μm": 32, "efficiency_of_an_ideal_solar_cell_0.5_μm_thick_by_direct_absorption_percent": 24.6}, "structure": {"cell": {"a": 7.541, "c": 8.609}, "sites": [["K", "4b", 0, 0.5, 0], ["Cu", "2a", 0, 0, 0.2164], ["Br", "2a", 0, 0, 0.9092], ["Br", "8c", 0.2215, 0.2215, 0.253]], "relaxed_in": "r²SCAN+rVV10", "starting_structure": "a calculated one from the Alexandria database"}, "ground_state": {"method": "r²SCAN+rVV10", "program": "dft", "energy_above_hull_meV_per_atom": 42, "magnetic_order": "none"}, "notes_on_the_results": {"notes": ["Every transition is moved up by 0.27 eV, which makes the least direct gap 0.81 eV, as in HSE06. The band gap in HSE06 is 0.78 eV, and without phonons nothing is absorbed between the two.", "The transition across r²SCAN+rVV10's least direct gap, at the zone-boundary point k = (0.5, 0.5, 0), is weak: its Kane energy 2|p|²/m is 0.96 eV, as a mean over polarisations (1.4 across c and 0.00 along c). No transition at that point up to 3.0 eV higher has a mean Kane energy of 1 eV. But absorption is strong just above that gap, so the transition across the least direct gap doesn't describe the edge.", "Some polarisation reaches 1 per μm at 0.81 eV, and at 0.96 eV all of them do, a spread of 0.16 eV. By axis, it is first reached at 0.81 eV across c and 0.96 eV along c.", "Up to 8 eV, the mean ε₂, smoothed by 0.1 eV, has peaks of 29 at 1.1 eV, 0.78 at 3.6 eV and 1.5 at 4.2 eV.", "Light of 589 nm lies above the direct gap, so the index there is the real part of a complex one, which we haven't tested and which can change fast with the wavelength. The mean index doesn't rise from 656 nm to 486, where it is 1.28 and 0.75, so it has no Abbe number.", "The mean indices, the absorption, its onsets and the efficiency are from n and k averaged over the three principal polarisations, whose permittivities are the eigenvalues of the complex tensor. The electronic permittivity is the mean of those eigenvalues in the static limit, and so needn't be the mean index squared. At 589 nm the three polarisations have indices of 0.73, 0.73 and 1.64, and coefficients 4πk/λ of 43, 43 and 9.8 per μm. Where the polarisations differ much, a real film or powder can be far from their mean, depending on its grains' size and orientation. Strong transitions at lower photon energies push at least one polarisation's ε₁ near or below zero there. Local fields and those transitions' lifetimes would move and weaken that resonance, so the values at this wavelength are only rough.", "Sunlight (AM1.5G) offers 55.8 mA/cm² above the band gap of 0.78 eV, of which a film 500 nm thick on a mirror, with no reflection at its front, absorbs 53.7. With only the radiative loss of a perfect absorber with that gap, a film's efficiency would be 24.6%.", "The remaining notes are on the crystal's structure and ground state.", "In r²SCAN+rVV10, a gap as narrow as this crystal's is often half the real one, or less."]}, "run_times": {"this_property": ["HSE06 single point, 2 runs (8 atoms, 4×4×4 k-mesh): 15 to 16 s each on 16 vCPUs (AMD EPYC).", "r²SCAN+rVV10 single point with independent-particle optics (8 atoms, 5×5×5 k-mesh, 80 bands, k·p interpolation between the k-points): 39 s on 4 vCPUs (AMD EPYC).", "r²SCAN+rVV10 single point with independent-particle optics (8 atoms, 5×5×5 k-mesh, 1 k-point for the optics, 14 empty bands): 26 s on 4 vCPUs (AMD EPYC).", "Together these used 13 vCPU-minutes."]}}